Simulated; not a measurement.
{"reaction": "[Pt(C₆H₅N₃)(H₂O)₃]²⁺ ⇌ [Pt(C₆H₅N₃)(OH)(H₂O)₂]⁺ + H⁺", "what": "Loss of a proton from Pt(II) with 1 × benzotriazole, at a net charge of +2", "ligand": {"name": "benzotriazole", "as_a_neutral_molecule": "C₆H₅N₃", "SMILES_without_its_movable_protons,_and_with_its_donors_numbered": "c12ccccc1[n-:1][n:2][n:3]2"}, "about": "An equilibrium in water at 25 °C and infinite dilution, of the sort that decides what wet etches, cleans and polishes dissolve and keep in solution. A complex here has one central atom, and is given in its lowest form found, with whatever number of bound waters that has. Ions and ligands are crossed to fill series, so many of these species would really precipitate, polymerise or react further, or form too slowly to be seen, and none of that is considered.", "series": ["Loss of a proton from M(II) with 1 × benzotriazole, at a net charge of +2", "Loss of a proton from Pt(II) with 1 × L, at a net charge of +2", "Loss of a proton from Pt(II) with n × benzotriazole, at a net charge of +2", "Loss of a proton from Pt(II) with 1 × benzotriazole, at a net charge of q"], "method": {"solvent": "There are two models of the water, both inside a continuum. The fuller one gives each solute 12 explicit outer waters, beyond any that are bound to its centre. The other has no outer waters. The continuum has no hydrogen bonds, and hydrates small or highly charged ions too weakly, so without outer waters a reaction that neutralises charge is often too favourable by many powers of ten.", "structures": "The learned potential OrbMol-v2, with a cheap continuum and corrections from DFT, searched the number of bound waters, the donors, the protons' places, the shape and the conformation. The lowest forms were then relaxed in B3LYP-D4 by PySCF, in C-PCM water with SMD's radii, with def2-SVP on H to F, def2-TZVP on heavier atoms (less the main groups' f functions), and diffuse functions on N, chalcogens and halogens. They were ranked by their free energy in ωB97M-V, the main method, less 8 kJ/mol for each bound water, which is our estimate of its gain from outer waters. The lowest was given outer waters, as were any close second and any likely form with one or two more bound waters, which may last only among outer ones. The lowest of those was then taken, by that method and the potential's vibrations, or by DFT's own where those were in doubt. It's used in every method. The model with no outer waters uses the form from which that cluster was begun, which needn't be its own lowest. Except under its clusters, a species is described below as it is with no outer waters.", "outer_waters": "The learned potential searched about 250 arrangements of the outer waters on that form, and B3LYP-D4 relaxed the whole of the likeliest cluster in which the solute keeps its protons and ligands. Its vibrations are from one-sided differences of DFT's forces, less the potential's estimate of their anharmonic error. A solute X has the chemical potential of X(H₂O)₁₂, less that of (H₂O)₁₂ at a twelfth of the liquid's concentration. One minimum so stands for the liquid's many arrangements. Bound waters may come off as it relaxes, which leaves more than 12 outer ones, and those further ones are subtracted at water's own chemical potential. The solute's conformation isn't searched again among the waters, so it may keep an inner hydrogen bond that they would really open. A free ligand, or an ion with only water's ligands, usually has the mean of two or three independent searches. Any CCSD(T) value with outer waters is ωB97M-V's, plus what CCSD(T) changes in the reaction without them, in which each proton is for this counted as H₃O⁺ less H₂O. There is none if a species has another form among the waters.", "free_energies": "All methods share the terms for nuclear motion: a rigid rotor with B3LYP-D4's unscaled harmonic vibrations, from differences of its forces, with Grimme's free-rotor entropy for modes under about 100 cm⁻¹. Small imaginary wavenumbers, which waters' nearly free turns often give, count as real. The terms include the spin's multiplicity and the symmetry number, which for a complex and its clusters is that of its donors on the nearest ideal polyhedron, halved if it's chiral and its ligand isn't. A linear complex has the whole molecule's, if that is larger. Other forms, conformers and orbital degeneracy aren't counted. Solutes are at 1 mol/L, and water is the pure liquid.", "energies": "Final energies are single points by PySCF, in the def2-TZVPD basis with density fitting, in SMD's continuum of water at 25 °C, with SMD18's radii for Br and I and at least 2 Å for each metal. Elements past Kr have def2's scalar-relativistic core potentials, and there is no other relativity, no spin–orbit coupling and no counterpoise correction. The second continuum is C-PCM, with 1.2 times the van der Waals radii (1.32 Å for H, and at least 2.4 Å for metals) and no surface tensions. The values in a vacuum are on the same structures. There most ions with two or more negative charges don't bind their last electrons, which only the basis holds in. CCSD(T) is a composite estimate of its basis limit in a vacuum, with ωB97M-V's solvation energy added: Hartree–Fock in quadruple zeta, MP2's correlation extrapolated from triple and quadruple zeta (both by PySCF), and Psi4's DLPNO-CCSD(T) less its local MP2 in triple zeta, with its normal cut-offs, but for a tight one on pairs and looser ones on triples. The bases are jun-cc-pV(n+d)Z for H, B to F and Al to Cl, cc-pwCVnZ for the d block, and aug-cc-pwCVnZ less its highest diffuse shell for the heavier p block, with core potentials from Cu on. The d block's outer cores and the heavier p block's d shells are correlated, and other cores are frozen. On 14 small reactions of ours, the local approximation was 0.014 eV (0.6% of their mean size) from canonical CCSD(T) on average, and at most 0.04 eV (3%), and bound every complex a little too weakly.", "water": "With outer waters, a water molecule's chemical potential is the step from (H₂O)₁₂ to (H₂O)₁₃, by the means of about 16 searches of each. Without them, it's that of one molecule in the continuum, at 55.34 mol/L.", "protons": "With outer waters, the proton's chemical potential is calculated, as the step from (H₂O)₁₂ to H⁺(H₂O)₁₂. Without them it isn't calculated: its hydration free energy is −1112.5 kJ/mol, which Tissandier and colleagues derived from measurements (as given by Kelly, Cramer and Truhlar, J. Phys. Chem. B 111, 408).", "properties": "Charges, spins and Wiberg's bond orders are of ωB97M-V's orbitals in SMD, in intrinsic atomic orbitals that are built on the free atoms' Hartree–Fock orbitals. The frontier levels are that calculation's too, where the lowest empty one is often a diffuse state, and the dipole is about the centre of mass.", "tests": "Of 464 species that were searched again with twice the starts, 13 came out over 14 kJ/mol lower with outer waters, which is 2.5 powers of ten in a constant, and 13 as much higher. The largest fall was 25 kJ/mol. Of 925 searches of outer waters on ions that had several, 1 ended over 25 kJ/mol above their middle one, or the lower of two. Such a stray is left out, but wouldn't be noticed in a complex with a ligand, which nearly always has only one. In 189 reactions with no outer waters, ωB97M-V/def2-QZVPPD was 2.9 kJ/mol from the main method on average (4.2% of their free energies' mean size). In 189 reactions with no outer waters, ωB97M-V by Psi4 was 0.9 kJ/mol from the main method on average (1.3% of their free energies' mean size).", "runs": "The runs below include those on rival forms, whose warnings needn't apply to the forms that are used."}, "results": [{"model": "with 12 outer waters", "equation": "[Pt(C₆H₅N₃)(H₂O)₃]²⁺ ⇌ [Pt(C₆H₅N₃)(OH)(H₂O)₂]⁺ + H⁺", "known_error": "Against 183 pKa values of complexes and oxoacids that were measured, or follow from measured constants, ωB97M-V's values with 12 outer waters were 1.6 powers of ten off on average (26% of their mean size), with a mean error of −0.3. The other methods' average misses were: PBE0-D3(BJ) 2.2, r²SCAN-D4 2.6, CCSD(T) 2.1 (on 81). Between like-charged cases that differ only in the ion or the ligand, the 1548 changes were off by 55% of their measured mean size, and 90% of the 1221 of a power of ten or more had the right sign. Within one oxidation state, the 563 changes were off by 80% of their measured mean size, and 85% of the 362 of a power of ten or more had the right sign. The check of ωB97M-V, whose marks were 2 powers of ten, 50% and 85%, was missed. For the 27 with this case's charges, the mean error was −0.4, with a standard deviation of 1.6. Too few have this ion or this ligand to give an error for those.", "scatter": "Independent searches of one solute's outer waters scatter by about 6 kJ/mol, which here is a standard deviation of about 1.4 in the value.", "pKa": {"ωB97M-V": 5.1, "PBE0-D3(BJ)": 3.2, "r²SCAN-D4": 2.6, "CCSD(T)": 4.0}, "agreement": "The 4 methods agree in sign, and span 2.5, or 49% of ωB97M-V's value. They share the structures and the model of the water, whose errors aren't in that spread."}, {"model": "with no outer waters", "equation": "[Pt(C₆H₅N₃)(H₂O)₃]²⁺ ⇌ [Pt(C₆H₅N₃)(OH)(H₂O)₂]⁺ + H⁺", "known_error": "Against 184 pKa values of complexes and oxoacids that were measured, or follow from measured constants, ωB97M-V's values with no outer waters were 3.7 powers of ten off on average (61% of their mean size), with a mean error of −1.6. The other methods' average misses were: PBE0-D3(BJ) 3.7, r²SCAN-D4 3.6, LC-ωPBE-D3(BJ) 3.8, CCSD(T) 4.3 (on 98). Between like-charged cases that differ only in the ion or the ligand, the 1583 changes were off by 91% of their measured mean size, and 87% of the 1256 of a power of ten or more had the right sign. Within one oxidation state, the 564 changes were off by 118% of their measured mean size, and 85% of the 363 of a power of ten or more had the right sign. The check of ωB97M-V, whose marks were 2 powers of ten, 50% and 85%, was missed. For the 27 with this case's charges, the mean error was −3.1, with a standard deviation of 2.6. Too few have this ion or this ligand to give an error for those.", "pKa": {"ωB97M-V": -2.7, "PBE0-D3(BJ)": -0.8, "r²SCAN-D4": -3.0, "LC-ωPBE-D3(BJ)": 0.3, "CCSD(T)": -2.2}, "agreement": "The 5 methods differ in sign, and span 3.3, or 122% of ωB97M-V's value. They share the structures and the model of the water, whose errors aren't in that spread.", "in_another_continuum": {"ωB97M-V in C-PCM": -6.4}}], "free_energy's_parts_kJ_per_mol": {"ωB97M-V energy in a vacuum": 622.8, "ωB97M-V SMD solvation": 531.4, "the protons' cited hydration": -1112.5, "B3LYP-D4 nuclear motion, with spin and symmetry": -57.0, "total with no outer waters": -15.4, "ωB97M-V change to the model with outer waters": 44.7, "total with 12 outer waters": 29.4}, "species": [{"species": "[Pt(C₆H₅N₃)(H₂O)₃]²⁺", "spin": "singlet", "spins_tried": ["singlet"], "coordination_number": 4, "shape": "square planar", "opposite_each_other": ["H₂O and H₂O", "H₂O and ring N (like atom 1) of C₆H₅N₃"], "bonds_to_the_centre": [{"donor": "ring N (like atom 1) of C₆H₅N₃", "B3LYP-D4_lengths_Å": [1.983], "ωB97M-V_bond_orders": [0.52]}, {"donor": "H₂O", "B3LYP-D4_lengths_Å": [2.041, 2.046, 2.076], "ωB97M-V_bond_orders": [0.38, 0.37, 0.31]}], "ωB97M-V_charges_e": {"Pt": 0.94, "C₆H₅N₃": 0.34, "H₂O, on average": 0.24}, "the_ligands'_movable_protons_are_on": {"ring N (like atom 1)": 1}, "most_positive_proton": {"on": "O", "ωB97M-V_charge_e": 0.46, "B3LYP-D4_bond_length_Å": 0.976}, "ωB97M-V_levels_eV": {"highest filled": -9.407, "lowest empty": -0.011}, "ωB97M-V_dipole_D": 5.41, "ωB97M-V_SMD_solvation_energy_kJ_per_mol": -825.8, "CCSD_T1_diagnostic": 0.0133, "B3LYP-D4_zero_point_energy_kJ_per_mol": 490.7, "symmetry_number": 2, "searched": {"relaxations by the learned potential": 440, "constitutions ranked by DFT": 23, "forms that DFT began to relax": 9}, "B3LYP-D4_harmonic_wavenumbers_cm⁻¹": "26 41 66 81 108 157 163 168 191 195 220 223 271 342 443 448 464 483 485 554 578 623 657 658 676 700 710 772 790 799 803 841 876 884 918 992 1016 1034 1074 1133 1148 1200 1267 1311 1333 1374 1430 1433 1485 1545 1589 1593 1600 1652 1677 3198 3208 3225 3226 3562 3682 3686 3694 3750 3752 3762", "B3LYP-D4_atoms_Å": "Pt 0.000 0.000 0.000; C 1.635 -0.270 -3.826; C 1.510 -0.354 -5.222; C 0.213 -0.367 -5.711; C -0.921 -0.302 -4.855; C -0.797 -0.220 -3.477; C 0.515 -0.203 -2.974; N 1.022 -0.132 -1.695; N 2.326 -0.153 -1.711; N 2.701 -0.236 -2.972; H 2.383 -0.405 -5.873; H 0.052 -0.430 -6.790; H -1.917 -0.319 -5.302; H -1.660 -0.172 -2.813; O -1.121 0.166 1.740; O -0.759 1.789 -0.640; O 0.706 -1.795 0.668; H -0.711 0.759 2.397; H 1.656 -1.770 0.891; H -1.577 2.041 -0.172; H -0.132 2.525 -0.504; H 0.597 -2.520 0.023; H -1.256 -0.686 2.196; H 3.698 -0.265 -3.194", "its_clusters_with_outer_waters": [{"hydrogen_bonds_given_to_the_outer_waters": 7, "hydrogen_bonds_taken_from_them": 2, "ωB97M-V_charge_on_them_e": 0.64, "B3LYP-D4_bonds_to_the_centre_Å": {"ring N (like atom 1) of C₆H₅N₃": [1.985], "H₂O": [2.037, 2.042, 2.064]}, "ωB97M-V_chemical_potential_less_that_with_no_outer_waters_kJ_per_mol": -61.7}], "the_first_cluster's_B3LYP-D4_atoms_Å": "Pt 0.000 0.000 0.000; C -0.047 -0.650 -4.117; C -0.723 -0.696 -5.349; C -2.062 -0.339 -5.320; C -2.718 0.048 -4.117; C -2.054 0.091 -2.902; C -0.694 -0.266 -2.926; N 0.258 -0.346 -1.938; N 1.396 -0.732 -2.443; N 1.236 -0.919 -3.738; H -0.218 -0.995 -6.268; H -2.638 -0.354 -6.248; H -3.776 0.316 -4.158; H -2.547 0.383 -1.975; O -0.336 0.329 2.010; O -0.535 1.906 -0.483; O 0.483 -1.921 0.493; H -0.648 1.251 2.235; H 1.393 -1.961 0.918; H -1.487 2.050 -0.166; H 0.034 2.569 0.012; H 0.517 -2.560 -0.288; H 0.502 0.161 2.552; H 2.035 -1.336 -4.283; O -2.965 2.154 0.442; H -3.599 2.327 -0.296; H -3.170 1.253 0.793; O 3.792 -1.414 -1.009; H 4.565 -0.839 -1.229; H 3.013 -1.027 -1.467; O -4.572 2.646 -1.731; H -4.147 2.239 -2.503; H -5.451 2.236 -1.694; O -1.280 2.787 2.553; H -2.037 2.802 1.928; H -1.645 2.968 3.433; O 0.603 -3.604 -1.521; H 1.532 -3.694 -1.845; H 0.338 -4.497 -1.254; O 0.805 3.660 0.979; H 0.183 3.519 1.727; H 1.658 3.320 1.291; O 1.908 -0.090 3.273; H 1.822 -0.529 4.133; H 2.373 -0.739 2.692; O 3.281 -2.329 -4.845; H 3.384 -2.898 -4.044; H 4.137 -1.889 -4.960; O 3.233 -3.668 -2.430; H 3.760 -4.457 -2.234; H 3.600 -2.944 -1.862; O 2.937 -1.897 1.474; H 3.302 -2.744 1.774; H 3.376 -1.693 0.603; O 6.003 0.111 -1.558; H 6.204 0.174 -2.505; H 5.919 1.033 -1.266; O -3.182 -0.350 1.590; H -3.762 -0.391 2.365; H -2.276 -0.361 1.952"}, {"species": "[Pt(C₆H₅N₃)(OH)(H₂O)₂]⁺", "spin": "singlet", "spins_tried": ["singlet"], "coordination_number": 4, "shape": "square planar", "opposite_each_other": ["H₂O and OH", "H₂O and ring N (like atom 1) of C₆H₅N₃"], "bonds_to_the_centre": [{"donor": "ring N (like atom 1) of C₆H₅N₃", "B3LYP-D4_lengths_Å": [1.982], "ωB97M-V_bond_orders": [0.5]}, {"donor": "OH", "B3LYP-D4_lengths_Å": [1.977], "ωB97M-V_bond_orders": [0.56]}, {"donor": "H₂O", "B3LYP-D4_lengths_Å": [2.087, 2.106], "ωB97M-V_bond_orders": [0.29, 0.28]}], "ωB97M-V_charges_e": {"Pt": 0.87, "C₆H₅N₃": 0.3, "H₂O, on average": 0.2, "OH": -0.57}, "the_ligands'_movable_protons_are_on": {"ring N (like atom 1)": 1}, "most_positive_proton": {"on": "O", "ωB97M-V_charge_e": 0.45, "B3LYP-D4_bond_length_Å": 0.974}, "ωB97M-V_levels_eV": {"highest filled": -9.18, "lowest empty": 0.091}, "ωB97M-V_dipole_D": 8.83, "ωB97M-V_SMD_solvation_energy_kJ_per_mol": -294.4, "CCSD_T1_diagnostic": 0.015, "B3LYP-D4_zero_point_energy_kJ_per_mol": 454.8, "symmetry_number": 1, "searched": {"relaxations by the learned potential": 440, "constitutions ranked by DFT": 32, "forms that DFT began to relax": 10}, "other_forms": [{"form": "[Pt(C₆H₄N₃)(H₂O)₃]⁺", "spin": "singlet", "shape": "square planar", "donors": {"ring N (like atom 2) of C₆H₄N₃": 1, "H₂O": 3}, "free_energy_above_it_with_no_outer_waters_kJ_per_mol": {"ωB97M-V": 10.8, "PBE0-D3(BJ)": 11.2, "r²SCAN-D4": 14.2, "LC-ωPBE-D3(BJ)": 15.4}}], "B3LYP-D4_harmonic_wavenumbers_cm⁻¹": "14i 45 66 83 118 132 156 166 173 195 222 225 269 342 417 430 443 466 554 578 580 605 628 638 658 698 770 772 774 793 802 886 918 990 992 1015 1034 1072 1131 1147 1192 1264 1308 1330 1370 1429 1433 1484 1544 1586 1589 1652 1678 3197 3207 3225 3228 3569 3702 3712 3770 3781 3789", "B3LYP-D4_atoms_Å": "Pt 0.000 0.000 0.000; C 0.865 -3.945 1.047; C 1.618 -4.903 1.746; C 2.647 -4.406 2.531; C 2.922 -3.013 2.626; C 2.178 -2.070 1.936; C 1.134 -2.566 1.136; N 0.205 -1.944 0.329; N -0.582 -2.825 -0.224; N -0.202 -4.018 0.197; H 1.400 -5.968 1.670; H 3.267 -5.103 3.098; H 3.746 -2.684 3.263; H 2.380 -1.001 2.003; O -0.180 2.058 -0.298; O 1.790 0.155 -0.826; O -1.923 0.025 0.858; H -0.705 -4.845 -0.129; H -1.016 2.312 -0.729; H 0.530 2.406 -0.868; H 2.151 -0.727 -0.999; H -2.556 -0.563 0.408; H -1.925 -0.252 1.791", "forms_compared_with_outer_waters": {"about": "Each is from its own search, and as DFT left it. Their free energies are by ωB97M-V and the learned potential's vibrations, and are unsure by about 10 kJ/mol. ", "forms": [{"form": "[Pt(C₆H₅N₃)(OH)(H₂O)₂]⁺", "spin": "singlet", "shape": "square planar", "donors": {"ring N (like atom 1) of C₆H₅N₃": 1, "H₂O": 2, "OH": 1}, "the_ligands'_movable_protons_are_on": {"ring N (like atom 1)": 1}, "free_energy_kJ_per_mol": 0}, {"form": "[Pt(C₆H₄N₃)(H₂O)₃]⁺", "spin": "singlet", "shape": "square planar", "donors": {"ring N (like atom 2) of C₆H₄N₃": 1, "H₂O": 3}, "free_energy_kJ_per_mol": 6}]}, "its_clusters_with_outer_waters": [{"hydrogen_bonds_given_to_the_outer_waters": 5, "hydrogen_bonds_taken_from_them": 4, "ωB97M-V_charge_on_them_e": 0.18, "B3LYP-D4_bonds_to_the_centre_Å": {"ring N (like atom 1) of C₆H₅N₃": [1.985], "OH": [2.016], "H₂O": [2.068, 2.075]}, "ωB97M-V_chemical_potential_less_that_with_no_outer_waters_kJ_per_mol": -24.1}], "the_first_cluster's_B3LYP-D4_atoms_Å": "Pt 0.000 0.000 0.000; C 1.546 -3.837 0.567; C 2.471 -4.733 1.131; C 3.326 -4.202 2.083; C 3.272 -2.834 2.472; C 2.361 -1.950 1.918; C 1.493 -2.480 0.949; N 0.497 -1.912 0.191; N -0.034 -2.809 -0.591; N 0.570 -3.962 -0.378; H 2.507 -5.780 0.831; H 4.066 -4.852 2.555; H 3.972 -2.477 3.231; H 2.310 -0.900 2.209; O -0.499 2.000 -0.239; O 1.811 0.343 -0.817; O -1.874 -0.413 0.771; H 0.340 -4.748 -1.023; H -1.400 2.121 -0.681; H 0.181 2.459 -0.818; H 2.469 0.276 -0.107; H -2.537 -0.443 0.015; H -2.196 0.267 1.429; O -4.631 2.299 0.657; H -4.033 2.024 1.388; H -5.153 1.490 0.445; O -3.454 -0.464 -1.346; H -3.234 0.442 -1.652; H -2.973 -1.103 -1.933; O 2.433 -1.735 -2.445; H 2.198 -0.954 -1.873; H 3.158 -1.427 -3.007; O -0.099 -5.430 -2.604; H 0.235 -4.679 -3.166; H 0.337 -6.231 -2.931; O 0.554 -3.141 -3.926; H -0.305 -2.726 -3.713; H 1.211 -2.625 -3.397; O -1.936 -2.277 -2.680; H -1.329 -2.430 -1.922; H -2.365 -3.157 -2.812; O -2.731 1.419 2.500; H -1.987 2.073 2.579; H -2.934 1.120 3.399; O 1.576 2.842 -1.637; H 1.453 2.891 -2.597; H 1.837 1.895 -1.445; O -0.669 3.148 2.295; H 0.117 2.917 2.813; H -0.492 2.802 1.392; O -5.900 -0.051 -0.160; H -5.084 -0.361 -0.616; H -6.053 -0.693 0.550; O -2.859 2.244 -1.353; H -2.981 2.977 -1.975; H -3.545 2.361 -0.634; O -2.795 -4.896 -3.000; H -3.323 -5.229 -2.259; H -1.882 -5.230 -2.836"}], "run_times": ["a search by a learned potential (OrbMol-v2, with a cheap continuum), with single points and forces by B3LYP-D4 in C-PCM water in PySCF, 4 runs (26 to 27 atoms): 377 to 691 s each on 16 vCPUs (AMD EPYC, Intel Xeon).", "relaxation of the likeliest forms by B3LYP-D4 in C-PCM water, in PySCF, 3 runs (23 to 24 atoms): 139 to 1,209 s each on 8 vCPUs (AMD EPYC).", "a search by a learned potential (OrbMol-v2, with a cheap continuum), with single points by B3LYP-D4 in C-PCM water in PySCF (3 atoms): 18 s on 8 vCPUs (AMD EPYC).", "relaxation of the likeliest forms by B3LYP-D4 in C-PCM water, in PySCF (3 atoms): 17 s on 4 vCPUs (AMD EPYC).", "vibrations by B3LYP-D4 in C-PCM water, in PySCF (3 atoms): 5 s on 4 vCPUs (AMD EPYC).", "def2-TZVPD single points in PySCF, in four functionals in SMD water, and in ωB97M-V also in C-PCM and a vacuum, 10 runs (3 to 24 atoms): 11 to 1,381 s each on 4 vCPUs (AMD EPYC, Intel Xeon).", "vibrations by B3LYP-D4 in C-PCM water, in PySCF, 3 runs (23 to 24 atoms): 611 to 627 s each on 16 vCPUs (AMD EPYC, Intel Xeon).", "a search of outer waters by a learned potential (OrbMol-v2, with a cheap continuum), 3 runs (59 to 60 atoms): 922 to 1,732 s each on 32 vCPUs (AMD EPYC, Intel Xeon).", "relaxation with outer waters by B3LYP-D4 in C-PCM water, in PySCF, 3 runs (59 to 60 atoms): 1,054 to 2,603 s each on 16 vCPUs (AMD EPYC, Intel Xeon).", "vibrations with outer waters by B3LYP-D4 in C-PCM water, in PySCF, 6 runs (59 to 60 atoms): 1,918 to 2,749 s each on 32 vCPUs (AMD EPYC, Intel Xeon).", "def2-TZVPD single points in PySCF, in three functionals in SMD water, 3 runs (59 to 60 atoms): 1,513 to 1,881 s each on 32 vCPUs (AMD EPYC, Intel Xeon)."]}